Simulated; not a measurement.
{"subject": "Diffusion of one Cl adatom on monolayer h-BN", "series": ["Adatoms on monolayer h-BN, in which the adatom changes", "Cl adatoms on free-standing monolayers, in which the monolayer changes"], "substrate": "The cell has B₂₅N₂₅ and one adatom, in 12.50 × 12.50 Å at 60°, and is 15.5 Å high. The sheet is free-standing, with no atom held, and its unstrained r²SCAN+rVV10 lattice constant is 2.499 Å. The clean slab was relaxed in each semilocal method, also from one random shake, which found nothing lower by over 0.02 eV.", "method": {"r²SCAN+rVV10": "Plane-wave PAW in the DFT code, with a cutoff of 510 eV (the middle of a smooth one), 2 × 2 k-points centred on Γ, Gaussian smearing of 0.01 eV extrapolated to zero, and a dipole correction. Spin is collinear, with a free moment. Each site and saddle is converged to 0.03 eV/Å on DFT's own forces, and each saddle's DFT curvature along its path is negative or nearly zero, unless a doubt says otherwise. Forces had an SCF tolerance of 1e-6 eV an atom, which is looser than the default. Each energy had the default, and the program's search for lower electronic states.", "rev-vdW-DF2": "Converged in the same way at its own lattice constant (+0.4%), with a cutoff of 510 eV. Its points began at r²SCAN+rVV10's, and it had no search of its own for other sites or paths.", "PBEsol": "Converged in the same way at its own lattice constant (+0.2%), with a cutoff of 510 eV. r²SCAN+rVV10's points didn't give its barriers, so it had a search of its own, from those paths.", "HSE06+D3(BJ)": "Single points on r²SCAN+rVV10's structures, at 510 eV, with the search for lower electronic states. D3 has its published weights, under which its coefficients can jump along a path, so the barriers are HSE06's without it. Only each route's highest saddle was repeated.", "search": "The learned potential PET-MAD-S v1.6.0, corrected to this case's 25 r²SCAN+rVV10 points, proposed the structures. From 6 unlike places it found 1 site and traced 1 path between sites. Exchange with the surface's atoms isn't covered. Every energy here is DFT's, but which sites a saddle joins, and the stability of each point in other directions, rest on that corrected potential.", "left_out": "The energies have no zero-point or thermal part, and no spin–orbit coupling. The cell is neutral, and the surface has no defects but those named."}, "known_errors": ["Against 87 measured barriers on flat faces, mostly of metals, r²SCAN+rVV10's median error is 26% (0.08 eV), more often too high than too low, which misses our mark of 20%. Between cases that share an adatom or a substrate and differ by over 0.1 eV, it has the right order in 169 of 186 pairs, with a mean error of 47% of the mean difference. The measurements have errors too, and those of different laboratories sometimes differ severalfold. Only 9 of them aren't on metals (Ge(001), Si(001), TiO2(110), graphene), and there the median error is 31% (0.09 eV), or 26% in PBEsol.", "Against 26 measured adsorption energies of metal atoms, nearly all on metals, r²SCAN+rVV10's median error is 26% (0.53 eV; always guessing the measured median gives 15%), and it binds too strongly in 21. That misses our mark of 10%.", "A harder search from other starts, begun on another potential, was made for 10 random cases of this sort. It changed 1 of 8 barriers by over 0.03 eV (+0.03 eV), and 1 more had a value in only one of the searches. Rearranged structures are only met by chance, and it met one over 0.1 eV below the usual search's lowest in none of those cases. In one its lowest site was 0.4 eV (15%) higher.", "In 5 random cases on sheets, a wider cell changed barriers by a mean of 0.01 eV (2% of their mean size) and at most 0.02 eV, and adsorption energies by a mean of 0.03 eV (1% of their mean size) and at most 0.08 eV. In 1 case the larger cell gave no barrier."], "meanings": "An adsorption energy is from the clean slab and the free atom, and is negative where the atom binds. A barrier for hopping is the highest saddle on the lowest route that was found from the adatom's lowest site to a copy of it, less that site's energy. A structure counts as rearranged, and not as a site, if an atom of the slab has left its place, or if the adatom lies over 2 Å below where it would touch the slab from above (by covalent radii).", "energies_eV": {"barrier for hopping, in the easiest direction": {"r²SCAN+rVV10": 0.261, "rev-vdW-DF2": 0.205, "PBEsol": 0.216, "HSE06": 0.266}, "adsorption energy": {"r²SCAN+rVV10": -0.64, "rev-vdW-DF2": -0.72, "PBEsol": -0.672, "HSE06+D3(BJ)": -0.503}}, "agreement_between_methods": ["The barrier for hopping spans 0.061 eV among these 4 methods, or 26% of their mean size.", "The adsorption energy spans 0.217 eV among these 4 methods, or 34% of their mean size.", "They agree on the sign of each energy that more than one of them gives."], "rates_per_second": {"about": "At 25, 100, 250 and 400 °C, for crossing one copy of that saddle from the site that its barrier counts from, by transition-state theory with no tunnelling or recrossing. Every method takes r²SCAN+rVV10's prefactors, which treat the adatom alone, on a held slab, as a quantum harmonic oscillator. The prefactors haven't been checked against measurements, and an error of 0.1 eV in a barrier changes a rate 49-fold at 25 °C and 5.6-fold at 400 °C.", "hopping, in the easiest direction": {"prefactor": "3.1e12, 3.1e12, 3.1e12, 3.1e12 (from vibrations of 1.6, 1.6 and 4.6 THz at the site, and 1.3 and 3.1 THz across the saddle)", "r²SCAN+rVV10": "1.2e8, 9.3e8, 9.5e9, 3.4e10", "rev-vdW-DF2": "1.1e9, 5.3e9, 3.3e10, 9.0e10", "PBEsol": "7.0e8, 3.8e9, 2.6e10, 7.5e10", "HSE06": "1.0e8, 8.0e8, 8.5e9, 3.2e10", "fastest_over_slowest": "11, 6.7, 3.9, 2.9"}}, "routes_in_r²SCAN+rVV10": {"barrier for hopping, in the easiest direction": "Routes of this height span the whole plane. On the corrected potential one of them has 1 move, of 2.5 Å, and advances by (1.2, 2.2) Å."}, "sites_and_saddles_in_r²SCAN+rVV10": {"lowest site": {"place": "the site above N", "nearest_neighbours_A": "1 N at 2.54, 3 B at 2.94", "height_over_the_clean_slab's_outermost_atom_A": 2.57, "most_displaced_atom_of_the_slab": "N, by 0.03 Å", "adatom's_Bader_charge_e": -0.3, "adatom's_Hirshfeld_moment_muB": 0.64, "cell's_moment_muB": 1.0, "highest_filled_and_lowest_empty_level_at_the_sampled_k_points_from_the_vacuum_eV": {"r²SCAN+rVV10": [-6.76, -5.65], "HSE06+D3(BJ)": [-7.24, -5.26]}, "atoms_around_the_adatom_A": "Cl 0.00 0.00 0.00; N 0.00 0.00 -2.54; B 0.00 1.46 -2.55; B -1.27 -0.73 -2.55; B 1.27 -0.73 -2.55; N -1.25 2.17 -2.58; N -2.50 0.00 -2.58; N 1.25 2.17 -2.58; N -1.25 -2.17 -2.58; N 2.50 0.00 -2.58; N 1.25 -2.17 -2.58; B -2.50 1.44 -2.57; B 2.50 1.44 -2.57; B 0.00 -2.89 -2.57"}, "saddle of the hop": {"energy_over_the_lowest_site_eV": 0.261, "place": "0.5 Å from the site above B", "nearest_neighbours_A": "1 B at 2.77, 2 N at 3.02", "height_over_the_clean_slab's_outermost_atom_A": 2.72, "most_displaced_atom_of_the_slab": "N, by 0.04 Å", "adatom's_Bader_charge_e": -0.24, "adatom's_Hirshfeld_moment_muB": 0.7, "cell's_moment_muB": 1.0, "highest_filled_and_lowest_empty_level_at_the_sampled_k_points_from_the_vacuum_eV": {"r²SCAN+rVV10": [-6.66, -6.45], "HSE06+D3(BJ)": [-7.01, -6.15]}, "adatom's_rough_share_of_the_motion_along_the_path": 0.84, "atoms_around_the_adatom_A": "Cl 0.00 0.00 0.00; B -0.46 0.27 -2.72; N -0.45 -1.19 -2.74; N 0.80 0.99 -2.75; N -1.70 0.98 -2.76; B 0.80 -1.91 -2.74; B 2.05 0.26 -2.74; N 2.05 -1.18 -2.76; B -1.70 -1.91 -2.72; B 0.80 2.43 -2.72; B -2.95 0.26 -2.74; B -1.70 2.43 -2.74; N -2.95 -1.18 -2.73; N -0.45 3.15 -2.73"}}, "in_the_other_searches": {"PBEsol": {"lowest site": {"place": "the site above N", "nearest_neighbours_A": "1 N at 2.50, 3 B at 2.91", "size_of_the_adatom's_moment_muB": 0.61}, "saddle of the easiest hop": {"place": "0.2 Å from the site above B", "nearest_neighbours_A": "1 B at 2.49", "size_of_the_adatom's_moment_muB": 0.55}}}, "clean_surface": {"band_edges_on_a_Γ_centred_3x3_mesh_from_the_vacuum_eV": {"r²SCAN+rVV10": [-6.04, -0.84], "HSE06+D3(BJ)": [-6.57, -0.9]}, "the_same_at_the_k_points_of_the_adatom's_runs,_which_can_miss_the_edges": {"r²SCAN+rVV10": [-6.23, -0.84], "HSE06+D3(BJ)": [-6.77, -0.9]}}, "free_atom": {"moment_muB": {"r²SCAN+rVV10": 1.0, "rev-vdW-DF2": 1.0, "PBEsol": 1.0, "HSE06+D3(BJ)": 1.0}}, "run_times": ["r²SCAN+rVV10 scan of a sheet's lattice constant in the DFT code (2 atoms): 7 s on 8 vCPUs (AMD EPYC).", "r²SCAN+rVV10 relaxation of a clean slab (50 atoms): 38 s on 16 vCPUs (AMD EPYC).", "search for sites and paths on the learned potential PET-MAD-S v1.6.0 (51 atoms): 65 s on 8 vCPUs (Intel Xeon).", "r²SCAN+rVV10 single points that steer the search in the DFT code, 5 runs (51 atoms): 25 to 193 s each on 16 vCPUs (AMD EPYC 9755, Intel Xeon).", "search for sites and paths on the learned potential PET-MAD-S v1.6.0, corrected to the DFT points so far, 5 runs (51 atoms): 95 to 192 s each on 8 vCPUs (AMD EPYC, Intel Xeon).", "r²SCAN+rVV10 points that settle a minimum, and its search for lower states, in the DFT code (51 atoms): 185 s on 16 vCPUs (AMD EPYC).", "r²SCAN+rVV10 points that settle a saddle, and its search for lower states, in the DFT code (51 atoms): 438 s on 16 vCPUs (AMD EPYC).", "r²SCAN+rVV10 single point of a clean slab, with the search for lower states, in the DFT code (50 atoms): 35 s on 16 vCPUs (AMD EPYC).", "r²SCAN+rVV10 states of a free atom in the DFT code (1 atoms): 708 s on 8 vCPUs (Intel Xeon).", "r²SCAN+rVV10 single point of a clean slab, for its band edges, in the DFT code (50 atoms): 6 s on one H200.", "r²SCAN+rVV10 single points for the adatom's vibrations in the DFT code, 2 runs (51 atoms): 139 to 224 s each on 16 vCPUs (Intel Xeon 6975P-C, Intel Xeon Platinum 8488C).", "rev-vdW-DF2 scan of a sheet's lattice constant in the DFT code (2 atoms): 8 s on 8 vCPUs (AMD EPYC).", "rev-vdW-DF2 relaxation of a clean slab, 2 runs (50 atoms): 7 to 60 s each on 16 vCPUs (AMD EPYC).", "rev-vdW-DF2 single point of a clean slab, with the search for lower states, in the DFT code (50 atoms): 23 s on 16 vCPUs (AMD EPYC).", "rev-vdW-DF2 states of a free atom in the DFT code (1 atoms): 149 s on 8 vCPUs (AMD EPYC).", "rev-vdW-DF2 points that settle a minimum, and its search for lower states, in the DFT code (51 atoms): 107 s on 16 vCPUs (AMD EPYC).", "rev-vdW-DF2 points that settle a saddle, and its search for lower states, in the DFT code (51 atoms): 167 s on 16 vCPUs (AMD EPYC).", "PBEsol scan of a sheet's lattice constant in the DFT code (2 atoms): 7 s on 8 vCPUs (AMD EPYC).", "PBEsol relaxation of a clean slab, 2 runs (50 atoms): 7 to 28 s each on 16 vCPUs (AMD EPYC).", "PBEsol single point of a clean slab, with the search for lower states, in the DFT code (50 atoms): 20 s on 16 vCPUs (AMD EPYC).", "PBEsol states of a free atom in the DFT code (1 atoms): 95 s on 8 vCPUs (Intel Xeon).", "PBEsol points that settle a minimum, and its search for lower states, in the DFT code (51 atoms): 47 s on 16 vCPUs (AMD EPYC).", "PBEsol points that settle a saddle, and its search for lower states, in the DFT code (51 atoms): 328 s on 16 vCPUs (AMD EPYC).", "PBEsol single points that steer the search in the DFT code (51 atoms): 20 s on 16 vCPUs (AMD EPYC).", "HSE06+D3(BJ) single point of a clean slab, with the search for lower states, in the DFT code (50 atoms): 27 s on one H200.", "HSE06+D3(BJ) states of a free atom in the DFT code (1 atoms): 145 s on 8 vCPUs (Intel Xeon).", "HSE06+D3(BJ) single point of a clean slab, for its band edges, in the DFT code (50 atoms): 14 s on one H200.", "HSE06+D3(BJ) single points, with the search for lower states, in the DFT code (51 atoms): 897 s on 32 vCPUs (Intel Xeon)."]}